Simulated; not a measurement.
{"formula": "La5AsS4", "space_group": "I4/mmm", "property": "Bader charges", "method": {"name": "r²SCAN+rVV10, with Bader's analysis of the density", "program": "our DFT code", "known_error": "In our tests on over 100 crystals, our DFT code's and VASP's mean charges of an element differed by 0.01 e in the median, and by about 0.3 e at most, in perchlorates, where our DFT code's match a calculation with all the electrons."}, "notes": ["Sites are numbered by element in the order of the structure's list, and are given only where an element's atoms differ by 0.05 e or more.", "A Bader charge is not an oxidation state: in a salt it's usually smaller, and in an alloy it also counts how the atoms share the space.", "Our own script averages the atoms' charges, and gives any maximum of the density on a bond between two like atoms of a non-metal or metalloid to those atoms.", "Electrons between the atoms, as in an electride, count as an atom's unless the density has a maximum there."], "structure": {"cell": {"a": 4.195, "c": 29.65}, "sites": [["La", "2a", 0, 0, 0], ["La", "4e", 0, 0, 0.2007], ["La", "4e", 0, 0, 0.3983], ["As", "2b", 0, 0, 0.5], ["S", "4e", 0, 0, 0.101], ["S", "4e", 0, 0, 0.2994]], "relaxed_in": "r²SCAN+rVV10", "starting_structure": "a calculated one from the Alexandria database"}, "values": {"mean_charges_e": {"La": 1.6, "As": -1.74, "S": -1.56}, "charges_of_unlike_sites_e": {"S1": -1.54, "S2": -1.59}, "mean_basin_volumes_Å3": {"La": 22.7, "As": 32.7, "S": 28.7}}, "ground_state": {"method": "r²SCAN+rVV10", "program": "our DFT code", "energy_above_hull_meV_per_atom": 8, "magnetic_order": "none"}, "run_times": {"this_property": ["Our DFT code, r²SCAN+rVV10 single point with Bader charges (10 atoms, 324 k-points): 29 s on 4 vCPUs (AMD EPYC)."]}}